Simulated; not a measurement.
{"material": "amorphous Si₀.₆Zr₀.₄O₁.₂₂N₀.₅₂ on 4H-SiC", "family": "amorphous insulators on GaN and silicon carbide", "design": {"channel": "4H-SiC", "host": "Si", "guest": "Zr", "share": 0.4, "nitrogen": 0.3}, "what": "one periodic stack of amorphous Si₀.₆Zr₀.₄O₁.₂₂N₀.₅₂ and 4H-SiC(0001), with two interfaces", "formula": "Zr16C120H24N24O56Si144", "method": "Quenched from the melt with the learned potential PET-MAD, and partly relaxed in r²SCAN with the channel's inner planes held. The barriers use this stack's line-up, HSE06 edges for the channel, and dielectric-dependent PBE0 edges for the vibrating glass. The channel is two mirrored halves, whose backs are capped with hydrogen and face each other across a gap.", "check_against_measurements": {"summary": "Barriers for holes were compared with 18 photoemission values from three groups, mostly of simple oxides on GaN. A change of insulator within one group's values was 0.63 eV off, against 1.03 eV for predicting no change, but among the metal oxides alone it was hardly better than predicting no change. Barriers for electrons failed the same check (1.6 eV off, no better than no change), and oxynitrides, the interface's own dipole and the other properties are unchecked.", "properties": {"barrier for holes": {"bar": "missed, with an error in a change of 0.63 eV, where 0.5 was allowed and predicting no change gives 1.03", "least_change_taken_as_resolved": "0.65 eV"}}, "failed": {"barrier for electrons": "an error in a change of 1.63 eV, against a bar of 0.50 and 1.60 for predicting no change"}}, "caveats": ["The hybrid's gaps of these glasses can miss those of real films by about 2 eV either way. Silica's is 9.9 eV against a measured 8.9 (Afanas'ev and Stesmans, 2000), and MgO's barriers on GaN are 2.3 eV for holes and 0.1 for electrons, against a measured 1.2 and 2.8 (Supardan and colleagues, 2019)."], "caution": "Some of these results are doubtful; see the notes after them.", "against_photoemission": "This very pair wasn't compared. In the check's SiO₂ on 4H-SiC, the insulator's conduction edge over the channel's valence edge is 0.13 eV above one group's measured value, and the barrier for holes is 0.88 eV above one group's measured value. Nitrogen moves the valence edge, and this design may miss by another amount.", "quench_ps": 13.8, "barriers_ev": {"electrons": 0.862, "holes": 1.309}, "r2scan_gap_at_one_k_point_ev": 2.478, "largest_force_left_ev_angstrom": 0.102, "structure_from_learned_potential": {"lattice_angstrom": [[9.228, 5.328, 0.0], [-9.228, 5.328, 0.0], [0.0, 0.0, 45.092]], "sites_fractional": [["Si", 0.002, 0.5031, 0.607], ["Si", 0.1715, 0.8364, 0.6052], ["Si", 0.9961, 0.9991, 0.6072], ["Si", 0.1599, 0.3301, 0.6102], ["Si", 0.3395, 0.6764, 0.6086], ["Si", 0.3251, 0.1634, 0.6062], ["Si", 0.494, 0.4996, 0.6098], ["Si", 0.6658, 0.8387, 0.6066], ["Si", 0.5041, 0.0062, 0.6038], ["Si", 0.6619, 0.3344, 0.6071], ["Si", 0.8333, 0.6678, 0.6108], ["Si", 0.8347, 0.1752, 0.6093], ["C", 0.1695, 0.6689, 0.5939], ["C", 0.3347, 0.0034, 0.5918], ["C", 0.1615, 0.1667, 0.5935], ["C", 0.3302, 0.5021, 0.5959], ["C", 0.5009, 0.8365, 0.5919], ["C", 0.4943, 0.3341, 0.5945], ["C", 0.666, 0.6673, 0.5959], ["C", 0.8329, 0.0056, 0.5944], ["C", 0.6706, 0.1737, 0.5926], ["C", 0.8324, 0.5034, 0.5952], ["C", 0.9986, 0.8324, 0.5944], ["C", 0.9992, 0.3362, 0.5934], ["Si", 0.1675, 0.6664, 0.5518], ["Si", 0.3335, 0.0008, 0.5508], ["Si", 0.1654, 0.167, 0.5519], ["Si", 0.3325, 0.5002, 0.553], ["Si", 0.4999, 0.8332, 0.551], ["Si", 0.4987, 0.3337, 0.5522], ["Si", 0.6665, 0.6663, 0.5528], ["Si", 0.8335, 0.0019, 0.5521], ["Si", 0.6684, 0.1685, 0.5514], ["Si", 0.8332, 0.5009, 0.5524], ["Si", 0.999, 0.8326, 0.5521], ["Si", 0.9997, 0.3334, 0.5521], ["C", 0.1667, 0.5, 0.5381], ["C", 0.3333, 0.8333, 0.5381], ["C", 0.1667, 1.0, 0.5381], ["C", 0.3333, 0.3333, 0.5381], ["C", 0.5, 0.6667, 0.5381], ["C", 0.5, 0.1667, 0.5381], ["C", 0.6667, 0.5, 0.5381], ["C", 0.8333, 0.8333, 0.5381], ["C", 0.6667, 1.0, 0.5381], ["C", 0.8333, 0.3333, 0.5381], ["C", 0.0, 0.6667, 0.5381], ["C", 0.0, 0.1667, 0.5381], ["Si", 0.1667, 0.5, 0.4961], ["Si", 0.3333, 0.8333, 0.4961], ["Si", 0.1667, 1.0, 0.4961], ["Si", 0.3333, 0.3333, 0.4961], ["Si", 0.5, 0.6667, 0.4961], ["Si", 0.5, 0.1667, 0.4961], ["Si", 0.6667, 0.5, 0.4961], ["Si", 0.8333, 0.8333, 0.4961], ["Si", 0.6667, 1.0, 0.4961], ["Si", 0.8333, 0.3333, 0.4961], ["Si", 0.0, 0.6667, 0.4961], ["Si", 0.0, 0.1667, 0.4961], ["C", 0.1667, 0.6667, 0.4821], ["C", 0.3333, 0.0, 0.4821], ["C", 0.1667, 0.1667, 0.4821], ["C", 0.3333, 0.5, 0.4821], ["C", 0.5, 0.8333, 0.4821], ["C", 0.5, 0.3333, 0.4821], ["C", 0.6667, 0.6667, 0.4821], ["C", 0.8333, 0.0, 0.4821], ["C", 0.6667, 0.1667, 0.4821], ["C", 0.8333, 0.5, 0.4821], ["C", 0.0, 0.8333, 0.4821], ["C", 0.0, 0.3333, 0.4821], ["Si", 0.1667, 0.6667, 0.4402], ["Si", 0.3333, 0.0, 0.4402], ["Si", 0.1667, 0.1667, 0.4402], ["Si", 0.3333, 0.5, 0.4402], ["Si", 0.5, 0.8333, 0.4402], ["Si", 0.5, 0.3333, 0.4402], ["Si", 0.6667, 0.6667, 0.4402], ["Si", 0.8333, 0.0, 0.4402], ["Si", 0.6667, 0.1667, 0.4402], ["Si", 0.8333, 0.5, 0.4402], ["Si", 0.0, 0.8333, 0.4402], ["Si", 0.0, 0.3333, 0.4402], ["C", 1.0, 0.5, 0.4264], ["C", 0.1667, 0.8333, 0.4264], ["C", 0.0, 0.0, 0.4264], ["C", 0.1667, 0.3333, 0.4264], ["C", 0.3333, 0.6667, 0.4264], ["C", 0.3333, 0.1667, 0.4264], ["C", 0.5, 0.5, 0.4264], ["C", 0.6667, 0.8333, 0.4264], ["C", 0.5, 1.0, 0.4264], ["C", 0.6667, 0.3333, 0.4264], ["C", 0.8333, 0.6667, 0.4264], ["C", 0.8333, 0.1667, 0.4264], ["Si", 1.0, 0.5, 0.3844], ["Si", 0.1667, 0.8333, 0.3844], ["Si", 0.0, 0.0, 0.3844], ["Si", 0.1667, 0.3333, 0.3844], ["Si", 0.3333, 0.6667, 0.3844], ["Si", 0.3333, 0.1667, 0.3844], ["Si", 0.5, 0.5, 0.3844], ["Si", 0.6667, 0.8333, 0.3844], ["Si", 0.5, 1.0, 0.3844], ["Si", 0.6667, 0.3333, 0.3844], ["Si", 0.8333, 0.6667, 0.3844], ["Si", 0.8333, 0.1667, 0.3844], ["C", 0.1667, 0.6667, 0.3704], ["C", 0.3333, 0.0, 0.3704], ["C", 0.1667, 0.1667, 0.3704], ["C", 0.3333, 0.5, 0.3704], ["C", 0.5, 0.8333, 0.3704], ["C", 0.5, 0.3333, 0.3704], ["C", 0.6667, 0.6667, 0.3704], ["C", 0.8333, 0.0, 0.3704], ["C", 0.6667, 0.1667, 0.3704], ["C", 0.8333, 0.5, 0.3704], ["C", 0.0, 0.8333, 0.3704], ["C", 0.0, 0.3333, 0.3704], ["H", 0.1667, 0.6667, 0.3467], ["H", 0.3333, 0.0, 0.3467], ["H", 0.1667, 0.1667, 0.3467], ["H", 0.3333, 0.5, 0.3467], ["H", 0.5, 0.8333, 0.3467], ["H", 0.5, 0.3333, 0.3467], ["H", 0.6667, 0.6667, 0.3467], ["H", 0.8333, 0.0, 0.3467], ["H", 0.6667, 0.1667, 0.3467], ["H", 0.8333, 0.5, 0.3467], ["H", 0.0, 0.8333, 0.3467], ["H", 0.0, 0.3333, 0.3467], ["Si", 0.012, 0.5027, 0.9976], ["Si", 0.1685, 0.8339, 0.9983], ["Si", 0.9977, 0.998, 0.998], ["Si", 0.175, 0.345, 0.0004], ["Si", 0.3378, 0.6786, 0.0014], ["Si", 0.3344, 0.1638, 0.0001], ["Si", 0.5025, 0.5004, 0.0026], ["Si", 0.6671, 0.8318, 0.9986], ["Si", 0.5026, 0.0044, 0.0014], ["Si", 0.6696, 0.3377, 0.9998], ["Si", 0.8395, 0.6646, 0.0006], ["Si", 0.8367, 0.1715, 0.9984], ["C", 0.1678, 0.6702, 0.0142], ["C", 0.3321, 0.9985, 0.0145], ["C", 0.1679, 0.1703, 0.0119], ["C", 0.338, 0.508, 0.0148], ["C", 0.5061, 0.8388, 0.0146], ["C", 0.5007, 0.3313, 0.0145], ["C", 0.6728, 0.6678, 0.0139], ["C", 0.8336, 0.0014, 0.0124], ["C", 0.6709, 0.1718, 0.0134], ["C", 0.8405, 0.4999, 0.0132], ["C", 0.0026, 0.8347, 0.013], ["C", 0.0046, 0.3355, 0.0134], ["Si", 0.1663, 0.6673, 0.0557], ["Si", 0.3325, 0.9991, 0.056], ["Si", 0.1663, 0.1673, 0.0551], ["Si", 0.3336, 0.5013, 0.0563], ["Si", 0.5013, 0.8342, 0.056], ["Si", 0.5002, 0.3323, 0.0561], ["Si", 0.6683, 0.6674, 0.0559], ["Si", 0.8332, 0.0003, 0.0549], ["Si", 0.6677, 0.1679, 0.0556], ["Si", 0.8351, 0.4999, 0.0555], ["Si", 0.0005, 0.8336, 0.0554], ["Si", 0.0007, 0.3338, 0.0555], ["C", 0.1667, 0.5, 0.0697], ["C", 0.3333, 0.8333, 0.0697], ["C", 0.1667, 1.0, 0.0697], ["C", 0.3333, 0.3333, 0.0697], ["C", 0.5, 0.6667, 0.0697], ["C", 0.5, 0.1667, 0.0697], ["C", 0.6667, 0.5, 0.0697], ["C", 0.8333, 0.8333, 0.0697], ["C", 0.6667, 1.0, 0.0697], ["C", 0.8333, 0.3333, 0.0697], ["C", 0.0, 0.6667, 0.0697], ["C", 0.0, 0.1667, 0.0697], ["Si", 0.1667, 0.5, 0.1117], ["Si", 0.3333, 0.8333, 0.1117], ["Si", 0.1667, 1.0, 0.1117], ["Si", 0.3333, 0.3333, 0.1117], ["Si", 0.5, 0.6667, 0.1117], ["Si", 0.5, 0.1667, 0.1117], ["Si", 0.6667, 0.5, 0.1117], ["Si", 0.8333, 0.8333, 0.1117], ["Si", 0.6667, 1.0, 0.1117], ["Si", 0.8333, 0.3333, 0.1117], ["Si", 0.0, 0.6667, 0.1117], ["Si", 0.0, 0.1667, 0.1117], ["C", 0.1667, 0.6667, 0.1257], ["C", 0.3333, 0.0, 0.1257], ["C", 0.1667, 0.1667, 0.1257], ["C", 0.3333, 0.5, 0.1257], ["C", 0.5, 0.8333, 0.1257], ["C", 0.5, 0.3333, 0.1257], ["C", 0.6667, 0.6667, 0.1257], ["C", 0.8333, 0.0, 0.1257], ["C", 0.6667, 0.1667, 0.1257], ["C", 0.8333, 0.5, 0.1257], ["C", 0.0, 0.8333, 0.1257], ["C", 0.0, 0.3333, 0.1257], ["Si", 0.1667, 0.6667, 0.1675], ["Si", 0.3333, 0.0, 0.1675], ["Si", 0.1667, 0.1667, 0.1675], ["Si", 0.3333, 0.5, 0.1675], ["Si", 0.5, 0.8333, 0.1675], ["Si", 0.5, 0.3333, 0.1675], ["Si", 0.6667, 0.6667, 0.1675], ["Si", 0.8333, 0.0, 0.1675], ["Si", 0.6667, 0.1667, 0.1675], ["Si", 0.8333, 0.5, 0.1675], ["Si", 0.0, 0.8333, 0.1675], ["Si", 0.0, 0.3333, 0.1675], ["C", 1.0, 0.5, 0.1814], ["C", 0.1667, 0.8333, 0.1814], ["C", 0.0, 0.0, 0.1814], ["C", 0.1667, 0.3333, 0.1814], ["C", 0.3333, 0.6667, 0.1814], ["C", 0.3333, 0.1667, 0.1814], ["C", 0.5, 0.5, 0.1814], ["C", 0.6667, 0.8333, 0.1814], ["C", 0.5, 1.0, 0.1814], ["C", 0.6667, 0.3333, 0.1814], ["C", 0.8333, 0.6667, 0.1814], ["C", 0.8333, 0.1667, 0.1814], ["Si", 1.0, 0.5, 0.2234], ["Si", 0.1667, 0.8333, 0.2234], ["Si", 0.0, 0.0, 0.2234], ["Si", 0.1667, 0.3333, 0.2234], ["Si", 0.3333, 0.6667, 0.2234], ["Si", 0.3333, 0.1667, 0.2234], ["Si", 0.5, 0.5, 0.2234], ["Si", 0.6667, 0.8333, 0.2234], ["Si", 0.5, 1.0, 0.2234], ["Si", 0.6667, 0.3333, 0.2234], ["Si", 0.8333, 0.6667, 0.2234], ["Si", 0.8333, 0.1667, 0.2234], ["C", 0.1667, 0.6667, 0.2373], ["C", 0.3333, 0.0, 0.2373], ["C", 0.1667, 0.1667, 0.2373], ["C", 0.3333, 0.5, 0.2373], ["C", 0.5, 0.8333, 0.2373], ["C", 0.5, 0.3333, 0.2373], ["C", 0.6667, 0.6667, 0.2373], ["C", 0.8333, 0.0, 0.2373], ["C", 0.6667, 0.1667, 0.2373], ["C", 0.8333, 0.5, 0.2373], ["C", 0.0, 0.8333, 0.2373], ["C", 0.0, 0.3333, 0.2373], ["H", 0.1667, 0.6667, 0.2611], ["H", 0.3333, 0.0, 0.2611], ["H", 0.1667, 0.1667, 0.2611], ["H", 0.3333, 0.5, 0.2611], ["H", 0.5, 0.8333, 0.2611], ["H", 0.5, 0.3333, 0.2611], ["H", 0.6667, 0.6667, 0.2611], ["H", 0.8333, 0.0, 0.2611], ["H", 0.6667, 0.1667, 0.2611], ["H", 0.8333, 0.5, 0.2611], ["H", 0.0, 0.8333, 0.2611], ["H", 0.0, 0.3333, 0.2611], ["N", 0.8418, 0.6735, 0.6509], ["O", 0.5136, 0.6836, 0.6878], ["O", 0.0481, 0.1911, 0.8082], ["N", 0.9842, 0.5313, 0.8061], ["O", 0.843, 0.1931, 0.9625], ["O", 0.7848, 0.9285, 0.9039], ["Si", 0.9783, 0.6886, 0.81], ["N", 0.8527, 0.476, 0.9146], ["N", 0.0807, 0.1686, 0.7291], ["N", 0.9884, 0.9858, 0.9598], ["Si", 0.2197, 0.5072, 0.8745], ["N", 0.6614, 0.5681, 0.9206], ["Si", 0.6665, 0.9732, 0.8958], ["O", 0.002, 0.3303, 0.7697], ["N", 0.394, 0.1025, 0.8535], ["Si", 0.3677, 0.0321, 0.718], ["Si", 0.5211, 0.8011, 0.6648], ["O", 0.5214, 0.0182, 0.6394], ["Si", 0.2336, 0.5371, 0.9431], ["Zr", 0.752, 0.587, 0.8741], ["Zr", 0.0606, 0.6675, 0.9257], ["O", 0.5829, 0.3956, 0.768], ["O", 0.5578, 0.7549, 0.816], ["N", 0.6161, 0.503, 0.6975], ["O", 0.3119, 0.1391, 0.7273], ["O", 0.0119, 0.5011, 0.6436], ["N", 0.1333, 0.3149, 0.6474], ["N", 0.1992, 0.0573, 0.7816], ["O", 0.0976, 0.9173, 0.6841], ["Si", 0.9284, 0.4091, 0.8352], ["O", 0.2667, 0.3845, 0.8689], ["O", 0.3205, 0.1434, 0.9638], ["O", 0.2894, 0.1326, 0.6419], ["N", 0.5277, 0.8565, 0.7455], ["O", 0.5119, 0.5832, 0.7636], ["O", 0.0365, 0.2253, 0.9139], ["Zr", 0.829, 0.8228, 0.9334], ["Si", 0.2038, 0.1505, 0.7504], ["Si", 0.4956, 0.7633, 0.9425], ["O", 0.5697, 0.942, 0.6876], ["O", 0.8537, 0.6706, 0.8322], ["O", 0.977, 0.9733, 0.6434], ["Si", 0.0142, 0.3618, 0.6587], ["O", 0.4944, 0.0113, 0.9659], ["Zr", 0.3499, 0.2618, 0.8809], ["N", 0.339, 0.6969, 0.9637], ["O", 0.7998, 0.4073, 0.8545], ["O", 0.8492, 0.9005, 0.6921], ["Si", 0.7487, 0.4966, 0.9402], ["Si", 0.3449, 0.7978, 0.7553], ["O", 0.4091, 0.3843, 0.8132], ["Si", 0.5297, 0.7395, 0.8515], ["Zr", 0.6454, 0.1686, 0.669], ["Zr", 0.6061, 0.2157, 0.8705], ["O", 0.846, 0.2487, 0.8193], ["O", 0.3824, 0.0481, 0.6819], ["Si", 0.9118, 0.1901, 0.7937], ["Si", 0.2012, 0.8997, 0.7891], ["O", 0.886, 0.6628, 0.7048], ["N", 0.4121, 0.6, 0.9235], ["Si", 0.239, 0.9883, 0.6615], ["Zr", 0.1484, 0.1688, 0.9386], ["O", 0.7801, 0.7624, 0.7565], ["Si", 0.7719, 0.5416, 0.6799], ["Zr", 0.6497, 0.819, 0.7771], ["Zr", 0.2217, 0.191, 0.8174], ["Zr", 0.2035, 0.9423, 0.8677], ["Si", 0.0224, 0.4957, 0.7712], ["N", 0.0269, 0.3766, 0.6977], ["O", 0.1668, 0.8323, 0.9612], ["O", 0.6578, 0.8479, 0.6427], ["O", 0.2391, 0.839, 0.9031], ["N", 0.1906, 0.6034, 0.752], ["O", 0.5026, 0.1682, 0.9088], ["O", 0.1947, 0.8481, 0.6411], ["N", 0.0458, 0.5071, 0.9596], ["O", 0.1982, 0.3729, 0.9627], ["O", 0.527, 0.8968, 0.9189], ["Si", 0.4572, 0.4273, 0.7794], ["O", 0.786, 0.3919, 0.6894], ["O", 0.3318, 0.4278, 0.7003], ["O", 0.2162, 0.0702, 0.9077], ["O", 0.3716, 0.7148, 0.6448], ["O", 0.6486, 0.3293, 0.6433], ["O", 0.2934, 0.325, 0.7625], ["O", 0.624, 0.6708, 0.8652], ["O", 0.9402, 0.7557, 0.901], ["O", 0.6744, 0.36, 0.9632], ["O", 0.739, 0.15, 0.8945], ["O", 0.4833, 0.493, 0.6462], ["Zr", 0.9212, 0.3186, 0.9263], ["O", 0.3694, 0.3382, 0.922], ["Si", 0.8704, 0.3487, 0.7159], ["Zr", 0.3623, 0.0089, 0.9347], ["N", 0.8401, 0.2026, 0.649], ["O", 0.1476, 0.0938, 0.8558], ["O", 0.8486, 0.65, 0.9626], ["O", 0.1282, 0.8375, 0.8244], ["N", 0.1465, 0.5232, 0.909], ["Si", 0.4817, 0.5198, 0.6818], ["Si", 0.6124, 0.0033, 0.723], ["Si", 0.9292, 0.8446, 0.6694], ["O", 0.3558, 0.6553, 0.8602], ["O", 0.566, 0.3846, 0.8713], ["O", 0.0719, 0.4497, 0.8539], ["N", 0.2757, 0.8558, 0.7261], ["N", 0.7834, 0.1539, 0.714], ["N", 0.6534, 0.8098, 0.9607], ["Si", 0.4886, 0.5022, 0.9322], ["O", 0.4998, 0.4862, 0.9674], ["N", 0.0328, 0.7568, 0.7739], ["Zr", 0.1919, 0.4058, 0.7296], ["O", 0.5396, 0.1082, 0.7255], ["Zr", 0.7017, 0.5671, 0.7415], ["Zr", 0.0596, 0.7076, 0.7315], ["Zr", 0.9497, 0.1169, 0.6936], ["N", 0.8975, 0.4749, 0.7432], ["N", 0.3447, 0.8826, 0.7859], ["O", 0.5964, 0.9096, 0.8633], ["O", 0.7941, 0.0385, 0.7802]]}, "structure_after_r2scan": {"lattice_angstrom": [[9.228, 5.328, 0.0], [-9.228, 5.328, 0.0], [0.0, 0.0, 45.092]], "sites_fractional": [["Si", 0.001, 0.4992, 0.6078], ["Si", 0.1699, 0.833, 0.6053], ["Si", 0.9948, 0.9961, 0.6075], ["Si", 0.1594, 0.3272, 0.6104], ["Si", 0.3382, 0.6728, 0.6086], ["Si", 0.3242, 0.1596, 0.607], ["Si", 0.4926, 0.4965, 0.6096], ["Si", 0.6637, 0.8346, 0.6066], ["Si", 0.5018, 0.0046, 0.604], ["Si", 0.6674, 0.3393, 0.6083], ["Si", 0.8326, 0.6661, 0.6098], ["Si", 0.8329, 0.1705, 0.6092], ["C", 0.1677, 0.6652, 0.5943], ["C", 0.333, 0.0006, 0.5918], ["C", 0.1616, 0.1642, 0.594], ["C", 0.3295, 0.4996, 0.5957], ["C", 0.4999, 0.8353, 0.5922], ["C", 0.4956, 0.3311, 0.5955], ["C", 0.664, 0.6645, 0.5954], ["C", 0.8314, 0.0018, 0.5945], ["C", 0.6698, 0.1739, 0.5934], ["C", 0.8345, 0.5026, 0.5947], ["C", 0.9988, 0.8314, 0.5942], ["C", 0.9982, 0.3332, 0.5936], ["Si", 0.167, 0.6656, 0.552], ["Si", 0.3332, 0.0004, 0.5509], ["Si", 0.1654, 0.1664, 0.5521], ["Si", 0.3322, 0.4998, 0.5529], ["Si", 0.4997, 0.833, 0.5512], ["Si", 0.499, 0.3327, 0.5525], ["Si", 0.666, 0.6658, 0.5526], ["Si", 0.8332, 0.0012, 0.5522], ["Si", 0.6684, 0.169, 0.5518], ["Si", 0.8336, 0.5004, 0.5523], ["Si", 0.9992, 0.8326, 0.552], ["Si", 0.9995, 0.333, 0.5522], ["C", 0.1667, 0.5, 0.5381], ["C", 0.3333, 0.8333, 0.5381], ["C", 0.1667, 1.0, 0.5381], ["C", 0.3333, 0.3333, 0.5381], ["C", 0.5, 0.6667, 0.5381], ["C", 0.5, 0.1667, 0.5381], ["C", 0.6667, 0.5, 0.5381], ["C", 0.8333, 0.8333, 0.5381], ["C", 0.6667, 1.0, 0.5381], ["C", 0.8333, 0.3333, 0.5381], ["C", 0.0, 0.6667, 0.5381], ["C", 0.0, 0.1667, 0.5381], ["Si", 0.1667, 0.5, 0.4961], ["Si", 0.3333, 0.8333, 0.4961], ["Si", 0.1667, 1.0, 0.4961], ["Si", 0.3333, 0.3333, 0.4961], ["Si", 0.5, 0.6667, 0.4961], ["Si", 0.5, 0.1667, 0.4961], ["Si", 0.6667, 0.5, 0.4961], ["Si", 0.8333, 0.8333, 0.4961], ["Si", 0.6667, 1.0, 0.4961], ["Si", 0.8333, 0.3333, 0.4961], ["Si", 0.0, 0.6667, 0.4961], ["Si", 0.0, 0.1667, 0.4961], ["C", 0.1667, 0.6667, 0.4821], ["C", 0.3333, 0.0, 0.4821], ["C", 0.1667, 0.1667, 0.4821], ["C", 0.3333, 0.5, 0.4821], ["C", 0.5, 0.8333, 0.4821], ["C", 0.5, 0.3333, 0.4821], ["C", 0.6667, 0.6667, 0.4821], ["C", 0.8333, 0.0, 0.4821], ["C", 0.6667, 0.1667, 0.4821], ["C", 0.8333, 0.5, 0.4821], ["C", 0.0, 0.8333, 0.4821], ["C", 0.0, 0.3333, 0.4821], ["Si", 0.1667, 0.6667, 0.4402], ["Si", 0.3333, 0.0, 0.4402], ["Si", 0.1667, 0.1667, 0.4402], ["Si", 0.3333, 0.5, 0.4402], ["Si", 0.5, 0.8333, 0.4402], ["Si", 0.5, 0.3333, 0.4402], ["Si", 0.6667, 0.6667, 0.4402], ["Si", 0.8333, 0.0, 0.4402], ["Si", 0.6667, 0.1667, 0.4402], ["Si", 0.8333, 0.5, 0.4402], ["Si", 0.0, 0.8333, 0.4402], ["Si", 0.0, 0.3333, 0.4402], ["C", 1.0, 0.5, 0.4264], ["C", 0.1667, 0.8333, 0.4264], ["C", 0.0, 0.0, 0.4264], ["C", 0.1667, 0.3333, 0.4264], ["C", 0.3333, 0.6667, 0.4264], ["C", 0.3333, 0.1667, 0.4264], ["C", 0.5, 0.5, 0.4264], ["C", 0.6667, 0.8333, 0.4264], ["C", 0.5, 1.0, 0.4264], ["C", 0.6667, 0.3333, 0.4264], ["C", 0.8333, 0.6667, 0.4264], ["C", 0.8333, 0.1667, 0.4264], ["Si", 1.0, 0.5, 0.3844], ["Si", 0.1667, 0.8333, 0.3844], ["Si", 0.0, 0.0, 0.3844], ["Si", 0.1667, 0.3333, 0.3844], ["Si", 0.3333, 0.6667, 0.3844], ["Si", 0.3333, 0.1667, 0.3844], ["Si", 0.5, 0.5, 0.3844], ["Si", 0.6667, 0.8333, 0.3844], ["Si", 0.5, 1.0, 0.3844], ["Si", 0.6667, 0.3333, 0.3844], ["Si", 0.8333, 0.6667, 0.3844], ["Si", 0.8333, 0.1667, 0.3844], ["C", 0.1667, 0.6667, 0.3704], ["C", 0.3333, 0.0, 0.3704], ["C", 0.1667, 0.1667, 0.3704], ["C", 0.3333, 0.5, 0.3704], ["C", 0.5, 0.8333, 0.3704], ["C", 0.5, 0.3333, 0.3704], ["C", 0.6667, 0.6667, 0.3704], ["C", 0.8333, 0.0, 0.3704], ["C", 0.6667, 0.1667, 0.3704], ["C", 0.8333, 0.5, 0.3704], ["C", 0.0, 0.8333, 0.3704], ["C", 0.0, 0.3333, 0.3704], ["H", 0.1667, 0.6667, 0.3467], ["H", 0.3333, 0.0, 0.3467], ["H", 0.1667, 0.1667, 0.3467], ["H", 0.3333, 0.5, 0.3467], ["H", 0.5, 0.8333, 0.3467], ["H", 0.5, 0.3333, 0.3467], ["H", 0.6667, 0.6667, 0.3467], ["H", 0.8333, 0.0, 0.3467], ["H", 0.6667, 0.1667, 0.3467], ["H", 0.8333, 0.5, 0.3467], ["H", 0.0, 0.8333, 0.3467], ["H", 0.0, 0.3333, 0.3467], ["Si", 0.0096, 0.4989, 0.9978], ["Si", 0.1664, 0.8302, 0.9987], ["Si", 0.9941, 0.9934, 0.9981], ["Si", 0.1732, 0.3413, 0.0009], ["Si", 0.3358, 0.6748, 0.0015], ["Si", 0.3326, 0.1603, 0.0002], ["Si", 0.5004, 0.4969, 0.0023], ["Si", 0.665, 0.8284, 0.9985], ["Si", 0.5009, 0.002, 0.0012], ["Si", 0.6677, 0.3348, 0.0], ["Si", 0.8372, 0.6613, 0.0005], ["Si", 0.8345, 0.1687, 0.9986], ["C", 0.166, 0.6667, 0.0143], ["C", 0.3309, 0.9958, 0.0146], ["C", 0.1658, 0.1667, 0.0119], ["C", 0.3369, 0.505, 0.0149], ["C", 0.5045, 0.8364, 0.0144], ["C", 0.499, 0.3286, 0.0144], ["C", 0.6707, 0.6645, 0.0137], ["C", 0.8312, 0.9986, 0.0124], ["C", 0.6689, 0.1691, 0.0135], ["C", 0.8386, 0.4973, 0.0132], ["C", 0.0005, 0.8313, 0.0131], ["C", 0.0029, 0.3324, 0.0136], ["Si", 0.1659, 0.6666, 0.0558], ["Si", 0.3323, 0.9986, 0.056], ["Si", 0.1658, 0.1665, 0.0551], ["Si", 0.3336, 0.5009, 0.0563], ["Si", 0.5012, 0.834, 0.0559], ["Si", 0.4997, 0.3317, 0.056], ["Si", 0.6679, 0.6668, 0.0557], ["Si", 0.8326, 0.9997, 0.0549], ["Si", 0.6672, 0.1673, 0.0555], ["Si", 0.8349, 0.4995, 0.0555], ["Si", 0.0001, 0.8328, 0.0554], ["Si", 0.0003, 0.3333, 0.0555], ["C", 0.1667, 0.5, 0.0697], ["C", 0.3333, 0.8333, 0.0697], ["C", 0.1667, 1.0, 0.0697], ["C", 0.3333, 0.3333, 0.0697], ["C", 0.5, 0.6667, 0.0697], ["C", 0.5, 0.1667, 0.0697], ["C", 0.6667, 0.5, 0.0697], ["C", 0.8333, 0.8333, 0.0697], ["C", 0.6667, 1.0, 0.0697], ["C", 0.8333, 0.3333, 0.0697], ["C", 0.0, 0.6667, 0.0697], ["C", 0.0, 0.1667, 0.0697], ["Si", 0.1667, 0.5, 0.1117], ["Si", 0.3333, 0.8333, 0.1117], ["Si", 0.1667, 1.0, 0.1117], ["Si", 0.3333, 0.3333, 0.1117], ["Si", 0.5, 0.6667, 0.1117], ["Si", 0.5, 0.1667, 0.1117], ["Si", 0.6667, 0.5, 0.1117], ["Si", 0.8333, 0.8333, 0.1117], ["Si", 0.6667, 1.0, 0.1117], ["Si", 0.8333, 0.3333, 0.1117], ["Si", 0.0, 0.6667, 0.1117], ["Si", 0.0, 0.1667, 0.1117], ["C", 0.1667, 0.6667, 0.1257], ["C", 0.3333, 0.0, 0.1257], ["C", 0.1667, 0.1667, 0.1257], ["C", 0.3333, 0.5, 0.1257], ["C", 0.5, 0.8333, 0.1257], ["C", 0.5, 0.3333, 0.1257], ["C", 0.6667, 0.6667, 0.1257], ["C", 0.8333, 0.0, 0.1257], ["C", 0.6667, 0.1667, 0.1257], ["C", 0.8333, 0.5, 0.1257], ["C", 0.0, 0.8333, 0.1257], ["C", 0.0, 0.3333, 0.1257], ["Si", 0.1667, 0.6667, 0.1675], ["Si", 0.3333, 0.0, 0.1675], ["Si", 0.1667, 0.1667, 0.1675], ["Si", 0.3333, 0.5, 0.1675], ["Si", 0.5, 0.8333, 0.1675], ["Si", 0.5, 0.3333, 0.1675], ["Si", 0.6667, 0.6667, 0.1675], ["Si", 0.8333, 0.0, 0.1675], ["Si", 0.6667, 0.1667, 0.1675], ["Si", 0.8333, 0.5, 0.1675], ["Si", 0.0, 0.8333, 0.1675], ["Si", 0.0, 0.3333, 0.1675], ["C", 1.0, 0.5, 0.1814], ["C", 0.1667, 0.8333, 0.1814], ["C", 0.0, 0.0, 0.1814], ["C", 0.1667, 0.3333, 0.1814], ["C", 0.3333, 0.6667, 0.1814], ["C", 0.3333, 0.1667, 0.1814], ["C", 0.5, 0.5, 0.1814], ["C", 0.6667, 0.8333, 0.1814], ["C", 0.5, 1.0, 0.1814], ["C", 0.6667, 0.3333, 0.1814], ["C", 0.8333, 0.6667, 0.1814], ["C", 0.8333, 0.1667, 0.1814], ["Si", 1.0, 0.5, 0.2234], ["Si", 0.1667, 0.8333, 0.2234], ["Si", 0.0, 0.0, 0.2234], ["Si", 0.1667, 0.3333, 0.2234], ["Si", 0.3333, 0.6667, 0.2234], ["Si", 0.3333, 0.1667, 0.2234], ["Si", 0.5, 0.5, 0.2234], ["Si", 0.6667, 0.8333, 0.2234], ["Si", 0.5, 1.0, 0.2234], ["Si", 0.6667, 0.3333, 0.2234], ["Si", 0.8333, 0.6667, 0.2234], ["Si", 0.8333, 0.1667, 0.2234], ["C", 0.1667, 0.6667, 0.2373], ["C", 0.3333, 0.0, 0.2373], ["C", 0.1667, 0.1667, 0.2373], ["C", 0.3333, 0.5, 0.2373], ["C", 0.5, 0.8333, 0.2373], ["C", 0.5, 0.3333, 0.2373], ["C", 0.6667, 0.6667, 0.2373], ["C", 0.8333, 0.0, 0.2373], ["C", 0.6667, 0.1667, 0.2373], ["C", 0.8333, 0.5, 0.2373], ["C", 0.0, 0.8333, 0.2373], ["C", 0.0, 0.3333, 0.2373], ["H", 0.1667, 0.6667, 0.2611], ["H", 0.3333, 0.0, 0.2611], ["H", 0.1667, 0.1667, 0.2611], ["H", 0.3333, 0.5, 0.2611], ["H", 0.5, 0.8333, 0.2611], ["H", 0.5, 0.3333, 0.2611], ["H", 0.6667, 0.6667, 0.2611], ["H", 0.8333, 0.0, 0.2611], ["H", 0.6667, 0.1667, 0.2611], ["H", 0.8333, 0.5, 0.2611], ["H", 0.0, 0.8333, 0.2611], ["H", 0.0, 0.3333, 0.2611], ["N", 0.8373, 0.663, 0.6492], ["O", 0.5115, 0.6656, 0.6879], ["O", 0.0467, 0.1561, 0.8073], ["N", 0.9702, 0.4996, 0.8063], ["O", 0.8382, 0.1885, 0.9627], ["O", 0.7767, 0.918, 0.9035], ["Si", 0.9598, 0.6556, 0.8092], ["N", 0.8494, 0.4724, 0.9144], ["N", 0.0746, 0.1417, 0.7282], ["N", 0.9802, 0.9779, 0.9601], ["Si", 0.208, 0.4911, 0.8748], ["N", 0.6569, 0.5594, 0.9202], ["Si", 0.657, 0.9615, 0.8955], ["O", 0.9934, 0.2988, 0.7699], ["N", 0.3589, 0.0808, 0.8525], ["Si", 0.3605, 0.0063, 0.719], ["Si", 0.5162, 0.7812, 0.6651], ["O", 0.5158, 0.0205, 0.6395], ["Si", 0.2289, 0.5288, 0.9435], ["Zr", 0.7352, 0.5614, 0.873], ["Zr", 0.0572, 0.6581, 0.926], ["O", 0.5541, 0.3806, 0.7659], ["O", 0.5573, 0.7426, 0.817], ["N", 0.6151, 0.4795, 0.6949], ["O", 0.3091, 0.1164, 0.7285], ["O", 0.0044, 0.4881, 0.6448], ["N", 0.1308, 0.3071, 0.6474], ["N", 0.1853, 0.0198, 0.7806], ["O", 0.0918, 0.9075, 0.6835], ["Si", 0.9139, 0.3762, 0.8352], ["O", 0.2542, 0.3684, 0.8709], ["O", 0.315, 0.1353, 0.9641], ["O", 0.2899, 0.125, 0.6428], ["N", 0.5174, 0.8278, 0.7458], ["O", 0.4465, 0.5581, 0.7704], ["O", 0.0267, 0.213, 0.9152], ["Zr", 0.8248, 0.8172, 0.9332], ["Si", 0.1923, 0.1194, 0.7506], ["Si", 0.4911, 0.7533, 0.9425], ["O", 0.5582, 0.9202, 0.6877], ["O", 0.8324, 0.6356, 0.8308], ["O", 0.9703, 0.966, 0.6439], ["Si", 0.0089, 0.3477, 0.6596], ["O", 0.4912, 0.0082, 0.9656], ["Zr", 0.3317, 0.2405, 0.8811], ["N", 0.3361, 0.6896, 0.9639], ["O", 0.7801, 0.3714, 0.8532], ["O", 0.8417, 0.8757, 0.6925], ["Si", 0.7444, 0.4904, 0.9401], ["Si", 0.3339, 0.7665, 0.7556], ["O", 0.391, 0.3461, 0.8139], ["Si", 0.5191, 0.722, 0.8519], ["Zr", 0.6442, 0.1459, 0.6708], ["Zr", 0.5791, 0.1859, 0.8677], ["O", 0.8449, 0.216, 0.8196], ["O", 0.3763, 0.0293, 0.6831], ["Si", 0.9083, 0.1541, 0.7938], ["Si", 0.1829, 0.8614, 0.7887], ["O", 0.8895, 0.6158, 0.7], ["N", 0.4066, 0.5899, 0.9239], ["Si", 0.2369, 0.979, 0.662], ["Zr", 0.1432, 0.1623, 0.9398], ["O", 0.7352, 0.686, 0.7552], ["Si", 0.7602, 0.5041, 0.6737], ["Zr", 0.6329, 0.7774, 0.7767], ["Zr", 0.2167, 0.1457, 0.8184], ["Zr", 0.1553, 0.9114, 0.8703], ["Si", 0.0103, 0.463, 0.7717], ["N", 0.0179, 0.3498, 0.6986], ["O", 0.1633, 0.8254, 0.9616], ["O", 0.6534, 0.8388, 0.6428], ["O", 0.2306, 0.8284, 0.9034], ["N", 0.1757, 0.5722, 0.7514], ["O", 0.4854, 0.1495, 0.9068], ["O", 0.1927, 0.8409, 0.6411], ["N", 0.043, 0.4997, 0.9597], ["O", 0.1958, 0.3672, 0.9631], ["O", 0.5208, 0.887, 0.9193], ["Si", 0.4303, 0.4075, 0.7806], ["O", 0.7631, 0.3479, 0.693], ["O", 0.3318, 0.4097, 0.701], ["O", 0.2009, 0.0545, 0.9093], ["O", 0.3683, 0.7048, 0.645], ["O", 0.6784, 0.3579, 0.6458], ["O", 0.2734, 0.2913, 0.7631], ["O", 0.612, 0.652, 0.8659], ["O", 0.9456, 0.7549, 0.898], ["O", 0.673, 0.3553, 0.9634], ["O", 0.7238, 0.1363, 0.8936], ["O", 0.4775, 0.4837, 0.6457], ["Zr", 0.9133, 0.3101, 0.926], ["O", 0.3661, 0.3259, 0.9221], ["Si", 0.8606, 0.313, 0.7172], ["Zr", 0.3543, 0.9977, 0.9349], ["N", 0.8352, 0.1918, 0.6489], ["O", 0.1171, 0.069, 0.8578], ["O", 0.8465, 0.6452, 0.9623], ["O", 0.1057, 0.8077, 0.8242], ["N", 0.1403, 0.5119, 0.9096], ["Si", 0.4803, 0.5019, 0.6818], ["Si", 0.6041, 0.9747, 0.7238], ["Si", 0.9227, 0.828, 0.6683], ["O", 0.3442, 0.6357, 0.8596], ["O", 0.5517, 0.3626, 0.8707], ["O", 0.0556, 0.4291, 0.8557], ["N", 0.2664, 0.829, 0.7266], ["N", 0.7754, 0.1205, 0.7146], ["N", 0.651, 0.8031, 0.9605], ["Si", 0.4829, 0.4913, 0.9317], ["O", 0.4967, 0.4796, 0.9671], ["N", 0.0163, 0.7202, 0.7728], ["Zr", 0.1923, 0.3847, 0.731], ["O", 0.5316, 0.0798, 0.7272], ["Zr", 0.7059, 0.5092, 0.7381], ["Zr", 0.0523, 0.6732, 0.7299], ["Zr", 0.9504, 0.0945, 0.6927], ["N", 0.8819, 0.4379, 0.7444], ["N", 0.3253, 0.8415, 0.7868], ["O", 0.5816, 0.8911, 0.8638], ["O", 0.7899, 0.0015, 0.78]]}, "definitions": "The barrier for holes is the channel's valence edge less the insulator's, and that for electrons is the insulator's conduction edge less the channel's. By our own rule, the glass's valence edge passes over one filled level for every 20 anions, which in oxides usually puts it 0.2 to 0.7 eV under the highest, and with nitrogen can put it further. Its conduction edge passes over up to as many empty levels that are spread over fewer than ten atoms.", "notes_on_the_results": {"known_limit": "Against 12 measured cases on GaN and SiC, ten of this method's conduction edges were within about 0.8 eV, as often high as low. MgO's was about 3 eV too low, and that of an oxide of Al and Ti 1.5 eV too high. So a change in the barrier for electrons between insulators was no better than predicting none. "}, "run_times": ["r²SCAN and HSE06 on the channel's crystal (8 atoms): 8 s on 16 vCPUs (Intel Xeon).", "melt, quench and vibrations of the glass with PET-MAD, 6 runs (115 atoms): 2,678 to 3,221 s each on 4 vCPUs (AMD EPYC).", "r²SCAN relaxation of the glass in the DFT code, 6 runs (115 atoms): 115 to 345 s each on 16 vCPUs (AMD EPYC).", "levels of the glass in the DFT code, once with HSE06 and twice with dielectric-dependent PBE0, 6 runs (115 atoms): 220 to 554 s each on 16 vCPUs (AMD EPYC, Intel Xeon).", "melt and quench of the insulator on the channel with PET-MAD, 10 runs (288 atoms): 676 to 1,697 s each on 16 vCPUs (AMD EPYC, Intel Xeon).", "r²SCAN relaxation of the stack in the DFT code, 10 runs (384 atoms): 185 to 578 s each on 16 vCPUs (AMD EPYC, Intel Xeon)."]}